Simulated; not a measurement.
{"formula": "FeGeO3", "space_group": "C2/c", "property": "altermagnetism and spin splitting", "method": {"name": "r²SCAN+U (U = 2.5 eV on Fe)", "program": "dft", "known_error": "Its classing of a given order agreed with a second analysis for all 137 antiferromagnets in our tests, so it is as sure as the calculated order and structure."}, "notes": ["The remaining notes are on the crystal's structure and ground state.", "In our tests on oxides, the gap in r²SCAN with a U missed measured ones by 0.5 eV on average, and was about as often too wide as too narrow.", "r²SCAN+U can choose the wrong magnetic order, or give one to a crystal that really has none."], "values": {"is_altermagnet": false, "largest_spin_moment_within_a_sphere_μB": 3.49}, "structure": {"cell": {"a": 9.822, "b": 9.163, "c": 5.212, "beta": 101.8}, "sites": [["Fe", "4e", 0, 0.0915, 0.25], ["Fe", "4e", 0, 0.7296, 0.25], ["Ge", "8f", 0.1993, 0.4078, 0.2834], ["O", "8f", 0.1159, 0.2596, 0.1186], ["O", "8f", 0.1195, 0.09, 0.6415], ["O", "8f", 0.1412, 0.4346, 0.5851]], "relaxed_in": "r²SCAN+U (U = 2.5 eV on Fe)", "starting_structure": "a measured one from the Crystallography Open Database"}, "ground_state": {"method": "r²SCAN+U", "program": "dft", "energy_above_hull_meV_per_atom": 8, "magnetic_order": "antiferromagnetic"}, "notes_on_the_results": {"notes": ["In the calculated order, spins are parallel out to 4.95 Å, and opposed in all of the Fe1–Fe2 pairs at 5.07 Å and in all of the Fe2–Fe2 pairs at 5.08 Å. An element's sites are numbered as they come in the structure. The real crystal's pattern can be another.", "It isn't an altermagnet, since a translation takes one spin's atoms to the other's, which makes the two spins' bands the same at every k-point. None of the orders that were searched is one."]}}